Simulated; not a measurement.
{"formula": "C16H22ORu", "space_group": "P-1", "property": "electric field gradients and quadrupole couplings", "method": {"name": "r²SCAN+rVV10", "program": "dft", "known_error": "In our tests on 74 crystals, 83 quadrupole couplings of various elements lay typically 10% from the measured ones, and within 25% four times in five, though small ones can be far off."}, "notes": ["The gradients are for atoms at rest. Vzz is the tensor's principal value of largest size. A coupling is the size of eQVzz/h, for the isotope's tabulated quadrupole moment Q (Stone, IAEA, INDC(NDS)-0833, 2021). A site's number counts its element's sites in the structure's order.", "Our tests had no ²H. Where water or a CH₃, NH₃ or NH₄ group turns, a measured coupling is an average, and can be far smaller.", "The remaining notes are on the crystal's structure and ground state.", "In a crystal of molecules, the gap in r²SCAN+rVV10 was typically 35 to 45% narrower than by G₀W₀ in our tests."], "caution": "Some of these results are doubtful; see the notes after them.", "structure": {"cell": {"a": 7.254, "b": 8.39, "c": 11.68, "alpha": 99.8, "beta": 100.08, "gamma": 108.7}, "sites": [["Ru", "2i", 0.1558, 0.1937, 0.2341], ["H", "2i", 0.0281, 0.2262, 0.0013], ["H", "2i", 0.0276, 0.1504, 0.784], ["H", "2i", 0.0672, 0.3672, 0.5069], ["H", "2i", 0.0723, 0.5701, 0.6654], ["H", "2i", 0.0395, 0.1969, 0.5796], ["H", "2i", 0.1113, 0.4519, 0.7717], ["H", "2i", 0.139, 0.6903, 0.1428], ["H", "2i", 0.2056, 0.7813, 0.8737], ["H", "2i", 0.2249, 0.0888, 0.8614], ["H", "2i", 0.2379, 0.7788, 0.6008], ["H", "2i", 0.2346, 0.6919, 0.3683], ["H", "2i", 0.2461, 0.9597, 0.3461], ["H", "2i", 0.2506, 0.5121, 0.005], ["H", "2i", 0.2801, 0.324, 0.5713], ["H", "2i", 0.3519, 1.003, 0.6176], ["H", "2i", 0.3716, 0.917, 0.7446], ["H", "2i", 0.3566, 0.4741, 0.4251], ["H", "2i", 0.3977, 0.7483, 0.2047], ["H", "2i", 0.4114, 0.1706, 0.4407], ["H", "2i", 0.419, 0.4147, 0.8449], ["H", "2i", 0.4342, 0.6145, 0.6938], ["H", "2i", 0.4783, 0.3636, 0.0807], ["C", "2i", 0.0224, 0.5285, 0.742], ["C", "2i", 0.0551, 0.684, 0.8408], ["C", "2i", 0.0901, 0.0494, 0.7893], ["C", "2i", 0.0863, 0.9385, 0.6797], ["C", "2i", 0.0785, 0.3233, 0.0855], ["C", "2i", 0.099, 0.1378, 0.4077], ["C", "2i", 0.123, 0.2642, 0.5219], ["C", "2i", 0.2016, 0.581, 0.2929], ["C", "2i", 0.2522, 0.6422, 0.1824], ["C", "2i", 0.2703, 0.905, 0.6602], ["C", "2i", 0.2568, 0.4871, 0.0943], ["C", "2i", 0.2655, 0.0948, 0.3794], ["C", "2i", 0.2675, 0.0831, 0.1273], ["C", "2i", 0.3217, 0.4698, 0.3299], ["C", "2i", 0.4422, 0.4166, 0.2612], ["C", "2i", 0.454, 0.4637, 0.1429], ["O", "2i", 0.3424, 0.0122, 0.0677]], "relaxed_in": "r²SCAN+rVV10", "starting_structure": "a measured one from the Crystallography Open Database"}, "values": {"sites": {"Ru": {"Vzz_1e21_V_per_m2": -9.81, "asymmetry": 0.77, "isotope": "101Ru", "quadrupole_coupling_size_MHz": 109, "highest_NQR_line_MHz": 30.0}, "H1": {"Vzz_1e21_V_per_m2": 2.9, "asymmetry": 0.07, "isotope": "2H", "quadrupole_coupling_size_MHz": 0.2, "highest_NQR_line_MHz": 0.153}, "H2": {"Vzz_1e21_V_per_m2": 2.92, "asymmetry": 0.08, "isotope": "2H", "quadrupole_coupling_size_MHz": 0.202, "highest_NQR_line_MHz": 0.155}, "H3": {"Vzz_1e21_V_per_m2": 2.83, "asymmetry": 0.03, "isotope": "2H", "quadrupole_coupling_size_MHz": 0.196, "highest_NQR_line_MHz": 0.148}, "H4": {"Vzz_1e21_V_per_m2": 2.82, "asymmetry": 0.01, "isotope": "2H", "quadrupole_coupling_size_MHz": 0.195, "highest_NQR_line_MHz": 0.147}, "H5": {"Vzz_1e21_V_per_m2": 2.78, "asymmetry": 0.02, "isotope": "2H", "quadrupole_coupling_size_MHz": 0.192, "highest_NQR_line_MHz": 0.145}, "H6": {"Vzz_1e21_V_per_m2": 2.67, "asymmetry": 0.01, "isotope": "2H", "quadrupole_coupling_size_MHz": 0.184, "highest_NQR_line_MHz": 0.139}, "H7": {"Vzz_1e21_V_per_m2": 2.77, "asymmetry": 0.01, "isotope": "2H", "quadrupole_coupling_size_MHz": 0.191, "highest_NQR_line_MHz": 0.144}, "H8": {"Vzz_1e21_V_per_m2": 2.85, "asymmetry": 0.06, "isotope": "2H", "quadrupole_coupling_size_MHz": 0.197, "highest_NQR_line_MHz": 0.15}, "H9": {"Vzz_1e21_V_per_m2": 2.87, "asymmetry": 0.07, "isotope": "2H", "quadrupole_coupling_size_MHz": 0.198, "highest_NQR_line_MHz": 0.152}, "H10": {"Vzz_1e21_V_per_m2": 2.84, "asymmetry": 0.03, "isotope": "2H", "quadrupole_coupling_size_MHz": 0.196, "highest_NQR_line_MHz": 0.148}, "H11": {"Vzz_1e21_V_per_m2": 2.72, "asymmetry": 0.01, "isotope": "2H", "quadrupole_coupling_size_MHz": 0.188, "highest_NQR_line_MHz": 0.141}, "H12": {"Vzz_1e21_V_per_m2": 2.92, "asymmetry": 0.08, "isotope": "2H", "quadrupole_coupling_size_MHz": 0.201, "highest_NQR_line_MHz": 0.155}, "H13": {"Vzz_1e21_V_per_m2": 2.73, "asymmetry": 0.01, "isotope": "2H", "quadrupole_coupling_size_MHz": 0.189, "highest_NQR_line_MHz": 0.142}, "H14": {"Vzz_1e21_V_per_m2": 2.78, "asymmetry": 0.03, "isotope": "2H", "quadrupole_coupling_size_MHz": 0.192, "highest_NQR_line_MHz": 0.146}, "H15": {"Vzz_1e21_V_per_m2": 2.75, "asymmetry": 0.03, "isotope": "2H", "quadrupole_coupling_size_MHz": 0.19, "highest_NQR_line_MHz": 0.144}, "H16": {"Vzz_1e21_V_per_m2": 2.81, "asymmetry": 0.03, "isotope": "2H", "quadrupole_coupling_size_MHz": 0.194, "highest_NQR_line_MHz": 0.147}, "H17": {"Vzz_1e21_V_per_m2": 2.88, "asymmetry": 0.08, "isotope": "2H", "quadrupole_coupling_size_MHz": 0.199, "highest_NQR_line_MHz": 0.153}, "H18": {"Vzz_1e21_V_per_m2": 2.74, "asymmetry": 0.02, "isotope": "2H", "quadrupole_coupling_size_MHz": 0.189, "highest_NQR_line_MHz": 0.143}, "H19": {"Vzz_1e21_V_per_m2": 2.89, "asymmetry": 0.07, "isotope": "2H", "quadrupole_coupling_size_MHz": 0.2, "highest_NQR_line_MHz": 0.153}, "H20": {"Vzz_1e21_V_per_m2": 2.66, "asymmetry": 0.01, "isotope": "2H", "quadrupole_coupling_size_MHz": 0.184, "highest_NQR_line_MHz": 0.138}, "H21": {"Vzz_1e21_V_per_m2": 2.9, "asymmetry": 0.06, "isotope": "2H", "quadrupole_coupling_size_MHz": 0.2, "highest_NQR_line_MHz": 0.153}, "H22": {"Vzz_1e21_V_per_m2": 2.74, "asymmetry": 0.01, "isotope": "2H", "quadrupole_coupling_size_MHz": 0.189, "highest_NQR_line_MHz": 0.142}, "C1": {"Vzz_1e21_V_per_m2": -0.41, "asymmetry": 0.87}, "C2": {"Vzz_1e21_V_per_m2": 2.33, "asymmetry": 0.31}, "C3": {"Vzz_1e21_V_per_m2": 0.95, "asymmetry": 0.54}, "C4": {"Vzz_1e21_V_per_m2": 3.18, "asymmetry": 0.18}, "C5": {"Vzz_1e21_V_per_m2": 2.82, "asymmetry": 0.26}, "C6": {"Vzz_1e21_V_per_m2": 3.06, "asymmetry": 0.21}, "C7": {"Vzz_1e21_V_per_m2": 0.72, "asymmetry": 0.59}, "C8": {"Vzz_1e21_V_per_m2": 0.52, "asymmetry": 0.5}, "C9": {"Vzz_1e21_V_per_m2": -0.49, "asymmetry": 0.14}, "C10": {"Vzz_1e21_V_per_m2": 0.61, "asymmetry": 0.75}, "C11": {"Vzz_1e21_V_per_m2": 0.55, "asymmetry": 0.87}, "C12": {"Vzz_1e21_V_per_m2": 0.7, "asymmetry": 0.79}, "C13": {"Vzz_1e21_V_per_m2": -6.42, "asymmetry": 0.07}, "C14": {"Vzz_1e21_V_per_m2": 1.94, "asymmetry": 0.38}, "C15": {"Vzz_1e21_V_per_m2": 2.52, "asymmetry": 0.2}, "C16": {"Vzz_1e21_V_per_m2": -0.51, "asymmetry": 0.72}, "O": {"Vzz_1e21_V_per_m2": 0.98, "asymmetry": 0.59, "Vzz_axis": "at 89° to its shortest bond (to C)", "isotope": "17O", "quadrupole_coupling_size_MHz": 0.605, "highest_NQR_line_MHz": 0.171}}}, "ground_state": {"method": "r²SCAN+rVV10", "program": "dft", "energy_above_hull_meV_per_atom": 144, "magnetic_order": "none"}, "notes_on_the_results": {"notes": ["By Löwdin's projections, O's p orbital along the axis of Vzz holds 1.50 electrons, and the two across it 1.54 each on average. These counts move charge from anions to cations, so they compare only between sites with like neighbours, and to about 0.03 electron. In our tests an imbalance of under 0.2 electron followed the gradient poorly.", "Where the asymmetry is near 1, Vzz's sign and axis say little.", "The remaining notes are on the crystal's structure and ground state.", "Its volume ends 7% smaller than in the measured structure from which it began. The calculation leaves out thermal and zero-point expansion."]}, "run_times": {"this_property": ["r²SCAN+rVV10 single point with electric field gradients (80 atoms, 60 k-points): 34 s on 16 vCPUs (Intel Xeon).", "r²SCAN+rVV10 single point (80 atoms, 60 k-points): 40 s on 16 vCPUs (AMD EPYC).", "Together these used 20 vCPU-minutes."]}}